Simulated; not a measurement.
{"formula": "K2CoPt2O6", "space_group": "C2/m", "property": "magnetic ground state among collinear orders", "method": {"name": "r²SCAN+U (U = 2.3 eV on Co)", "program": "dft", "known_error": "On oxides and halides with a U in our tests, it told rightly whether a magnet has a net moment or is an antiferromagnet in 158 of 184, missed measured ordered moments by 0.3 μB on average, and gave an order to 10 of 11 that really have none. Its competing phases and elements may have used any of our builds. Put on one zero, their energies agreed within 0.13 meV per atom in nine of ten, but about one magnetic run in fifty ended in another state."}, "notes": ["The moments are spins alone, and a site's is that within a sphere whose radius is about 0.4 of its atom's shortest bond.", "A label such as O1 counts that element's sites, in the structure's order.", "The values with spin–orbit coupling rest on a further run, with no atom moved and the spins started along c. All the others leave it out.", "In our tests on oxides, the gap in r²SCAN with a U missed measured ones by 0.5 eV on average, and was about as often too wide as too narrow."], "caution": "Some of these results are doubtful; see the notes after them.", "structure": {"cell": {"a": 5.405, "b": 9.417, "c": 6.237, "beta": 106.33}, "sites": [["K", "4g", 0, 0.1645, 0], ["Co", "2c", 0, 0, 0.5], ["Pt", "4h", 0, 0.334, 0.5], ["O", "4i", 0.2889, 0, 0.3323], ["O", "8j", 0.2247, 0.1719, 0.6665]], "relaxed_in": "r²SCAN+U (U = 2.3 eV on Co)", "starting_structure": "a calculated one from the Alexandria database"}, "values": {"magnetic_order": "ferromagnetic", "kind_of_order_is_decided_in_this_method": false, "net_moment_μB_per_formula_unit": 3.0, "magnetisation_T": 0.23, "site_moments_μB": {"Co": 2.61, "O1": 0.04, "O2": 0.04}, "with_spin_orbit": {"sizes_of_spin_moments_μB": {"Co": 2.61}, "net_spin_moment_μB_per_formula_unit": 3.0}, "without_it_on_the_same_k_points": {"sizes_of_spin_moments_μB": {"Co": 2.61}, "net_spin_moment_μB_per_formula_unit": 3.0}, "list_of_orders": [{"order": "spins opposed in none of the Co–Co pairs at 5.41 Å, none at 5.43 Å and all at 6.24 Å", "energy_meV_per_magnetic_atom": 0.0}, {"order": "parallel spins", "energy_meV_per_magnetic_atom": 0}, {"order": "spins opposed in all of the Co–Co pairs at 5.41 Å, half at 5.43 Å and none at 6.24 Å", "energy_meV_per_magnetic_atom": 0.1}, {"order": "spins opposed in all of the Co–Co pairs at 5.41 Å, half at 5.43 Å and all at 6.24 Å", "energy_meV_per_magnetic_atom": 0.1}]}, "ground_state": {"method": "r²SCAN+U", "program": "dft", "energy_above_hull_meV_per_atom": 0}, "notes_on_the_results": {"notes": ["By their coarse meshes of k-points, the list's energies can be several meV off.", "The lowest orders that were compared lie within 1 meV per magnetic atom of each other, so in this method the crystal would order only below about 10 K, if at all, unless other pairs of spins couple more strongly.", "The magnetic order is undecided, since the lowest states are too close to rank with confidence. One of them has opposed spins and no net moment, and the values are for another.", "This is the lowest state found from seven collinear starts. The list's distances and energies, per Co, are from rougher runs with fewer k-points, on the structure relaxed from parallel spins. With the full k-points, and relaxed only where that promised a gain, the best other state lies within 0.1 meV per Co of it. In the rougher runs, an opposed order at +0.1 meV per Co has a gap in r²SCAN+U that is 0.05 eV wider than parallel spins'. The list leaves out further states, from +0.2 up.", "The electrons with a U may settle in several states, and this is the lowest that a search found in this cell."]}}